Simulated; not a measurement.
{"formula": "CoRhPd", "space_group": "Cmcm", "property": "optical response and colour of a metal", "method": {"name": "r²SCAN", "program": "dft", "known_error": "In our tests on 21 metals, its reflectance near 633 nm missed the measured one by 4 percentage points in the median, but by 19 to 28 in copper, TiN and AuAl₂, and in an earlier test by 38 in VN."}, "notes": ["The spectrum is that of independent particles, without local fields or spin–orbit coupling. The free electrons' damping isn't calculated, but taken as 0.1 eV. The transitions between bands are smeared by 0.1 eV, and their lifetimes, which would smooth peaks and dips, are left out.", "A reflectance is a flat surface's at normal incidence, and the colour is that of its mirror reflection in daylight. They and ε are means over polarisations. The film is free-standing and has that mean ε, and the sunlight is AM1.5G. The sphere is far smaller than the wavelength, and a value for a range is a mean over photon energy.", "These are the figures of the magnetic order that is given, and can change much with that order. The plasma energy and colour can be far off if the moments are false.", "The lowest plasmon is taken as the first energy at which ε₁ rises through zero with an ε₂ under 2, or under 5 if that zero is sharp. The strongest peak of energy loss can lie far higher. Over 8 eV ε₁ often grazes zero, so the plasmon can be many eV wide, and another zero could have counted. Its energy hasn't been tested against measurement.", "The remaining notes are on the crystal's structure and ground state.", "r²SCAN puts the magnetic metals Cr, Fe and Co too low in energy beside many of their compounds, so one that has been made can seem unstable, most of all where that element is among its competing phases.", "r²SCAN can give a metal moments that are too large, or that the real one lacks, and can choose the wrong order."], "caution": "The crystal's structure or ground state is in some doubt; see the notes after the results.", "structure": {"cell": {"a": 2.68, "b": 15.226, "c": 3.955}, "sites": [["Co", "4c", 0, 0.0401, 0.25], ["Rh", "4c", 0, 0.3946, 0.25], ["Pd", "4c", 0, 0.205, 0.25]], "relaxed_in": "r²SCAN", "starting_structure": "a calculated one from the Alexandria database"}, "values": {"unscreened_plasma_energy_of_free_electrons_eV": 5.49, "least_unscreened_plasma_energy_over_polarisations_eV": 4.7, "polarisation_of_plasmon_and_onset": "along a", "lowest_plasmon_eV": 8.16, "interband_onset_eV": null, "reflectance_percent": {"450 nm": 70, "550 nm": 68, "633 nm": 69, "650 nm": 70}, "permittivity_at_633_nm": {"ε1": -14, "ε2": 34}, "interband_ε2": {"0.5 eV": 62, "0.75 eV": 54, "1 eV": 50, "1.25 eV": 55, "1.5 eV": 49, "2 eV": 33, "3 eV": 15, "5 eV": 5.2}, "plasmonic_quality_−ε1/ε2_at_633_nm": 0.4, "colour_CIELAB": {"L*": 86, "a*": 1, "b*": -1, "C*": 1}, "sunlight_absorbed_by_an_opaque_piece_percent": 30, "daylight_through_a_10_nm_film_percent": 13, "width_of_hyperbolic_range_eV": 0.0, "absorption_of_a_small_sphere_in_water_um2_per_um3": {"400 to 700 nm": 9.9, "700 to 1350 nm": 2.8}, "mean_interband_ε2_from_800_to_2500_nm": 53}, "ground_state": {"method": "r²SCAN", "program": "dft", "energy_above_hull_meV_per_atom": 20, "magnetic_order": "ferromagnetic", "kind_of_order_is_decided_in_this_method": false}, "notes_on_the_results": {"notes": ["The free electrons' plasma energy is 5.49 eV (6.4 along a, 4.7 along b and 5.3 along c). The plasmon is given for light polarised along a, where the crystal conducts best. With the transitions between bands, the lowest plasmon lies at 8.16 eV, where that polarisation's ε₁ rises through zero and ε₂, with the free electrons' part, is 1.8.", "For light polarised along a, the ε₂ of the transitions between bands is already over 1 at 0.3 eV, the lowest energy that is looked at, so no onset is given. A clear window, in which it stays under 1 just above the plasmon, is looked for only where the plasmon lies under 5 eV.", "The absorption of a small sphere of it in water has no strong, clear peak between 0.5 and 5 eV, but rises to 99 μm² per μm³ by 5 eV. The sphere's plasmon needs ε₁ near −3.5 and a small ε₂.", "From 0.88 eV to 1.38 eV, ε₁ is negative for one polarisation and positive for another. But to count as hyperbolic it has to be larger in size than ε₂ in both, and no such range is 0.05 eV wide. Within that stretch it comes nearest at 1.12 eV, where ε is −11 + 45i along a, 14 + 53i along b and −1.3 + 70i along c.", "The remaining notes are on the crystal's structure and ground state.", "The magnetic order is undecided, since the lowest states are too close to rank with confidence.", "The ground state leaves out spin–orbit coupling, which is strong on Rh, and can change or remove the moments, and with them the order and any gap."]}, "run_times": {"this_property": ["r²SCAN single point with independent-particle optics (6 atoms, 1,188 k-points, 594-point k-mesh for the optics, 114 bands, k·p interpolation between the k-points, spin-polarised): 4.1 min on 4 vCPUs (AMD EPYC)."]}}